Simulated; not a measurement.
{"layers_of": "NH2", "formula": "H2N", "series": "Only the coverage changes.", "face": "Ti₅Si₃(0001)", "about": "Part of a network of reactions for the thermal atomic layer deposition of Ti5Si3 on itself. The slab was cut from the crystal at rev-vdW-DF2's lattice (a = 7.444, c = 5.105 Å), and is 7.7 Å thick, with its lowest 53% of atoms held and Si and Ti outermost. In rev-vdW-DF2 it had the lowest surface energy of 13 endings of 3 low-index faces that aren't polar, each in its smallest cell, at chemical potentials midway between those of the film's equilibria with its two neighbouring solids. It's a magnet in rev-vdW-DF2, with up to 0.3 μB on an atom, and the learned potentials that proposed its structures take no spin. In rev-vdW-DF2's tests of this slab with Cl, CO and an adatom, a finer k-mesh than the energies' moved an energy of adsorption by up to 0.005 eV (0.2%), and more held layers by 0.08 eV (3.8%), where the percentages are of those energies' mean size. The moments lie in the slab's held underside, and the calculated crystal has none. They vary by a few μB a cell with the method and the k-mesh, at little cost in energy. r²SCAN+rVV10 would make the clean slab a stronger magnet, and 10 meV an atom lower than without spin, but that state isn't used.", "method": "Plane-wave PAW DFT in our DFT code. rev-vdW-DF2 made the structures and vibrations, from starts that learned potentials proposed, and r²SCAN+rVV10, optB88-vdW and RPBE are single points on those structures. optB88-vdW is close kin to rev-vdW-DF2, so their agreement shows little. RPBE has no dispersion, so it binds large fragments too weakly, to the slab and to each other. A star marks what is adsorbed. Energies are electronic, with no zero-point energy unless they say so. PET-MAD ran with D3 dispersion. The slab is Ti54Si36, with its lowest 48 atoms held, in a cell of 1.44 nm² by 25 Å, with a dipole correction. Its k-mesh is 2×2 shifted for structures and 3×3 shifted for energies, which are extrapolated from a Gaussian smearing of 0.2 eV. Each energy had a search for lower electronic states. rev-vdW-DF2's also tested for a magnet, and the other methods have spin only where it found one. Each layer is the lowest that was found with every copy whole and touching the slab, and with no atom of the slab over about 1.8 Å from its site. It has to repeat with the cell, so an order that doesn't fit is missed. Copies may not come within bonding distance, of about 1.25 single bonds, except by metal, Si or B atoms, or as bare P. Nothing here tests a layer against breaking up, or against a compound of the film.", "known_errors": ["Against 9 binding energies of H, O and small molecules on Ru, Rh and Ir, derived from measurements, the mean absolute error was 0.33 eV (29% of the mean size) in rev-vdW-DF2, 0.49 (43%) in r²SCAN+rVV10, 0.33 (29%) in optB88-vdW and 0.29 (25%) in RPBE. In rev-vdW-DF2, all of them were too strong. RPBE's error is mostly that of NH₃ and two alkanes, which it binds too weakly or not at all. In rev-vdW-DF2, 7 differences between them of over 0.2 eV (0.61 on average) were 25% off, and 100% had the right sign. So rev-vdW-DF2 missed our pass mark (0.2 eV and 25%, with differences under 50% off and 85% right in sign). Trends between faces are barely tested. No measured case had a halogen, a precursor or a large ligand, or was on Mo or a compound.", "Against the 7 densest layers seen in vacuum on Ru and Rh, the mean absolute error was 0.10 of a layer (17% of the mean size) in rev-vdW-DF2, 0.14 (23%) in r²SCAN+rVV10, 0.10 (17%) in optB88-vdW and 0.08 (14%) in RPBE. Ours end where one more molecule binds by under 30 kT, partly at assumed temperatures, and Cl's and Br's were 56% and 31% too dense in rev-vdW-DF2, though slow sticking may limit the measured ones. Against 2 measured falls of binding with coverage on Ru, the mean absolute error was 0.18 eV (41% of the mean size) in rev-vdW-DF2, 0.15 (34%) in r²SCAN+rVV10, 0.18 (40%) in optB88-vdW and 0.07 (16%) in RPBE. So rev-vdW-DF2 met our pass mark (20% in the layers, and 0.2 eV and 50% in the falls). No measured case was of a large ligand, or on Mo or a compound.", "For 42 random fragments and faces, a search twice as long from another seed differed by 0.010 eV a copy on average over 216 counts (4% of their mean change with coverage), and 0.24 at worst, where no atom of the slab had moved by over 0.8 Å. Where one had, it was 0.037 eV a copy on average over 69 counts (11% of their mean change with coverage), and 0.23 at worst.", "In 54 random cases with no spin in the narrower cells, VASP's r²SCAN+rVV10 gave the changes in a copy's mean energy with coverage within 0.011 eV of this program's on average (2.4% of their mean size), and 0.05 eV at worst."], "search": "At each count the learned potential PET-MAD began 48 to 112 relaxations, of ordered and random arrangements and of changes to the lowest. Another learned potential also ranked the lowest, with short anneals. DFT relaxed up to 4 of each count, and a lower one may exist.", "reaction": "NH3(g) → NH2* + 0.5 H2(g)", "how_to_read": "A further copy's energy is the mean for those added since the row before. Structures have z from the clean slab's highest atom. Distances between copies leave out H. Only the last listed copy vibrates, with everything else still, and it needn't be a typical one.", "clean_face_in_rev-vdW-DF2": {"sides_Å": [[12.89, 0.0], [-6.45, 11.17]], "repeats_of_its_smallest_cell": 3, "work_function_eV": 4.54, "highest_atoms_Å": "Ti 4.30 7.44 -1.13; Ti 4.30 0.00 -1.13; Ti -2.15 3.72 -1.13; Ti 2.15 3.72 -1.13; Ti -4.30 7.44 -1.14; Ti 8.60 0.00 -1.13; Ti 0.00 5.57 -0.20; Ti 6.45 9.29 -0.20; Ti 6.45 1.84 -0.20; Ti 4.82 4.66 -0.20; Ti -1.62 8.38 -0.20; Ti 11.27 0.94 -0.21; Ti 1.63 8.38 -0.20; Ti 1.63 0.94 -0.20; Ti 8.08 4.66 -0.20; Si 0.00 2.87 0.00; Si 6.45 6.60 0.00; Si 0.00 10.32 0.00; Si 2.49 6.01 0.00; Si -3.96 9.73 0.00; Si 8.94 2.28 0.00; Si 3.96 9.73 0.00; Si 3.96 2.28 0.00; Si -2.49 6.01 0.00"}, "layers": [{"copies": 1, "per_nm²": 0.7, "each_further_copy_eV": {"rev-vdW-DF2": -1.58, "r²SCAN+rVV10": -1.66, "optB88-vdW": -1.59, "RPBE": -0.96, "range": "0.70 eV, 48% of their mean size (0.08 eV without RPBE)", "signs": "agree"}, "in_rev-vdW-DF2": {"copies_by_their_bonds": {"N to 3 Ti": 1}, "bonds_to_the_slab_Å": {"N–Ti": "2.12 to 2.32"}, "mean_bader_charge_e": -0.68, "work_function_eV": 4.27, "moment_of_the_cell_μB": {"clean": 2.07, "with_it": 3.81}, "largest_move_of_a_slab_atom_Å": 0.17, "the_last_copy's_wavenumbers_cm-1": "176 276 399 466 504 658 1488 3188 3227", "structure_Å": "N -0.15 0.09 1.19; H 0.37 0.73 1.82; H -0.42 -0.68 1.83"}}, {"copies": 4, "per_nm²": 2.8, "each_further_copy_eV": {"rev-vdW-DF2": -1.27, "r²SCAN+rVV10": -1.33, "optB88-vdW": -1.29, "RPBE": -0.71, "range": "0.62 eV, 54% of their mean size (0.06 eV without RPBE)", "signs": "agree"}, "mean_of_all_copies_eV": {"rev-vdW-DF2": -1.35, "r²SCAN+rVV10": -1.41, "optB88-vdW": -1.37, "RPBE": -0.77}, "in_rev-vdW-DF2": {"copies_by_their_bonds": {"N to 3 Ti": 3, "N to 1 Si and 1 Ti": 1}, "bonds_to_the_slab_Å": {"N–Si": "1.90", "N–Ti": "2.12 to 2.46"}, "to_the_nearest_other_copy_Å": "3.38 to 6.33", "mean_bader_charge_e": -0.69, "work_function_eV": 3.5, "moment_of_the_cell_μB": {"clean": 2.07, "with_it": 1.16}, "largest_move_of_a_slab_atom_Å": 0.37, "the_last_copy_is_bonded": "N to 3 Ti", "the_last_copy's_wavenumbers_cm-1": "208 280 409 492 529 658 1482 3203 3247", "structure_Å": "N 2.68 9.00 1.71; H 3.10 8.26 2.29; H 2.26 9.72 2.31; N -0.18 7.26 1.24; H 0.61 7.57 1.83; H -0.96 7.17 1.91; N 6.30 3.83 1.23; H 6.84 4.45 1.87; H 6.01 3.05 1.85; N 13.09 0.09 1.22; H 13.38 -0.69 1.85; H 12.55 0.71 1.85"}}, {"copies": 6, "per_nm²": 4.2, "each_further_copy_eV": {"rev-vdW-DF2": -0.56, "r²SCAN+rVV10": -0.61, "optB88-vdW": -0.65, "RPBE": -0.24, "range": "0.41 eV, 80% of their mean size (0.09 eV without RPBE)", "signs": "agree"}, "mean_of_all_copies_eV": {"rev-vdW-DF2": -1.09, "r²SCAN+rVV10": -1.14, "optB88-vdW": -1.13, "RPBE": -0.59}, "in_rev-vdW-DF2": {"copies_by_their_bonds": {"N to 2 Ti": 3, "N to 1 Ti": 3}, "bonds_to_the_slab_Å": {"N–Ti": "1.95 to 2.14"}, "to_the_nearest_other_copy_Å": "3.04", "mean_bader_charge_e": -0.57, "work_function_eV": 3.71, "moment_of_the_cell_μB": {"clean": 2.07, "with_it": 1.16}, "largest_move_of_a_slab_atom_Å": 0.39, "the_last_copy_is_bonded": "N to 1 Ti", "the_last_copy's_wavenumbers_cm-1": "132 161 314 454 469 512 1457 3391 3484", "structure_Å": "N 6.39 4.38 1.36; H 6.43 5.19 2.00; H 6.38 3.52 1.94; N -5.85 10.89 1.36; H -6.59 11.33 1.94; H -5.17 10.44 2.00; N 1.97 8.62 2.09; H 1.66 9.45 2.61; H 2.68 8.13 2.62; N 10.89 1.12 2.09; H 10.96 1.98 2.62; H 10.33 0.44 2.61; N -0.54 7.07 1.36; H 0.21 7.48 1.94; H -1.26 6.70 2.00; N 6.48 1.43 2.09; H 5.70 1.06 2.62; H 7.35 1.28 2.61"}}, {"copies": 10, "per_nm²": 6.9, "each_further_copy_eV": {"rev-vdW-DF2": -0.39, "r²SCAN+rVV10": -0.39, "optB88-vdW": -0.43, "RPBE": 0.17, "range": "0.60 eV, 174% of their mean size (0.04 eV without RPBE)", "signs": "differ, but only by RPBE's"}, "mean_of_all_copies_eV": {"rev-vdW-DF2": -0.81, "r²SCAN+rVV10": -0.84, "optB88-vdW": -0.85, "RPBE": -0.29}, "in_rev-vdW-DF2": {"copies_by_their_bonds": {"N to 1 Si and 1 Ti": 4, "N to 2 Ti": 3, "N to 1 Ti": 3}, "bonds_to_the_slab_Å": {"N–Si": "1.85 to 1.88", "N–Ti": "1.97 to 2.27"}, "to_the_nearest_other_copy_Å": "2.74 to 3.14", "mean_bader_charge_e": -0.65, "work_function_eV": 3.11, "moment_of_the_cell_μB": {"clean": 2.07, "with_it": 1.09}, "largest_move_of_a_slab_atom_Å": 0.36, "the_last_copy_is_bonded": "N to 1 Si and 1 Ti", "the_last_copy's_wavenumbers_cm-1": "223 313 494 602 709 802 1484 3324 3440", "structure_Å": "N -5.86 10.80 1.30; H -6.62 11.19 1.88; H -5.13 10.44 1.93; N 6.39 4.60 1.40; H 6.40 5.43 2.00; H 6.40 3.76 2.00; N -2.91 9.11 1.51; H -2.45 9.82 2.09; H -3.37 8.40 2.08; N 2.04 8.60 2.04; H 1.77 9.44 2.57; H 2.83 8.15 2.51; N 11.00 1.05 2.06; H 11.30 1.77 2.72; H 10.31 0.45 2.53; N 8.87 3.45 1.47; H 8.27 3.13 2.24; H 9.81 3.65 1.81; N -0.48 7.14 1.37; H 0.30 7.54 1.93; H -1.17 6.81 2.05; N -0.01 4.16 1.72; H 0.82 4.28 2.31; H -0.85 4.21 2.31; N 6.44 1.59 1.98; H 5.63 1.20 2.47; H 7.27 1.18 2.43; N 3.92 3.38 1.52; H 4.53 3.11 2.30; H 2.99 3.63 1.87"}}, {"copies": 12, "per_nm²": 8.3, "each_further_copy_eV": {"rev-vdW-DF2": -0.19, "r²SCAN+rVV10": -0.12, "optB88-vdW": -0.25, "RPBE": 0.44, "range": "0.69 eV, 276% of their mean size (0.13 eV without RPBE)", "signs": "differ, but only by RPBE's"}, "mean_of_all_copies_eV": {"rev-vdW-DF2": -0.71, "r²SCAN+rVV10": -0.72, "optB88-vdW": -0.75, "RPBE": -0.17}, "in_rev-vdW-DF2": {"copies_by_their_bonds": {"N to 1 Si and 1 Ti": 7, "N to 3 Ti": 2, "N to 1 Ti": 2, "N to 2 Ti": 1}, "bonds_to_the_slab_Å": {"N–Si": "1.86 to 1.91", "N–Ti": "1.97 to 2.54"}, "to_the_nearest_other_copy_Å": "2.69 to 3.22", "mean_bader_charge_e": -0.69, "work_function_eV": 2.71, "moment_of_the_cell_μB": {"clean": 2.07, "with_it": 1.32}, "largest_move_of_a_slab_atom_Å": 0.55, "the_last_copy_is_bonded": "N to 2 Ti", "the_last_copy's_wavenumbers_cm-1": "213 299 452 465 623 867 1480 3186 3354", "structure_Å": "N 6.42 7.93 1.52; H 7.24 7.87 2.13; H 5.56 7.94 2.08; N 0.03 4.09 1.57; H 0.90 4.11 2.11; H -0.76 3.99 2.21; N 2.79 1.61 1.62; H 2.41 2.36 2.21; H 3.25 0.92 2.22; N -0.30 7.19 1.21; H 0.41 7.58 1.84; H -1.03 6.87 1.86; N 6.39 1.64 1.99; H 5.54 1.58 2.56; H 7.12 1.11 2.49; N 8.80 3.46 1.53; H 8.15 3.17 2.26; H 9.72 3.70 1.91; N -2.73 9.04 1.61; H -2.25 9.75 2.17; H -3.12 8.32 2.22; N 10.72 1.11 2.22; H 9.87 1.53 2.59; H 11.25 0.71 3.00; N -6.39 11.11 1.27; H -6.57 10.31 1.90; H -5.82 11.74 1.86; N 0.97 9.74 1.50; H 1.70 10.39 1.80; H 0.40 9.48 2.32; N 2.49 6.94 1.55; H 1.95 6.57 2.34; H 3.41 7.23 1.89; N 6.25 4.53 1.35; H 6.22 5.34 1.98; H 6.28 3.67 1.93"}}, {"copies": 14, "per_nm²": 9.7, "each_further_copy_eV": {"rev-vdW-DF2": 0.12, "r²SCAN+rVV10": 0.09, "optB88-vdW": 0.07, "RPBE": 0.74, "range": "0.67 eV, 263% of their mean size (0.05 eV without RPBE)", "signs": "agree"}, "mean_of_all_copies_eV": {"rev-vdW-DF2": -0.59, "r²SCAN+rVV10": -0.6, "optB88-vdW": -0.63, "RPBE": -0.04}, "in_rev-vdW-DF2": {"copies_by_their_bonds": {"N to 1 Si and 1 Ti": 8, "N to 2 Ti": 3, "N to 1 Ti": 3}, "bonds_to_the_slab_Å": {"N–Si": "1.82 to 1.88", "N–Ti": "2.02 to 2.35"}, "to_the_nearest_other_copy_Å": "2.72 to 3.01", "mean_bader_charge_e": -0.69, "work_function_eV": 2.81, "moment_of_the_cell_μB": {"clean": 2.07, "with_it": 1.16}, "largest_move_of_a_slab_atom_Å": 0.38, "the_last_copy_is_bonded": "N to 1 Si and 1 Ti", "the_last_copy's_wavenumbers_cm-1": "259 360 534 664 750 840 1477 3267 3386", "structure_Å": "N 0.61 7.01 1.37; H -0.14 7.44 1.93; H 1.29 6.61 2.03; N 9.38 5.34 1.65; H 8.95 6.03 2.27; H 9.69 4.54 2.20; N -0.04 4.15 1.68; H -0.87 4.28 2.26; H 0.79 4.18 2.28; N 1.88 1.05 1.96; H 2.76 0.75 2.37; H 1.47 1.74 2.59; N 3.39 8.96 1.47; H 3.05 9.51 2.26; H 4.15 8.34 1.79; N 6.58 1.62 1.94; H 6.00 0.92 2.42; H 7.42 1.75 2.51; N 6.54 4.57 1.43; H 6.53 5.40 2.04; H 6.56 3.74 2.04; N 5.83 10.92 1.28; H 5.15 10.50 1.93; H 6.59 11.31 1.86; N 3.51 5.75 1.51; H 3.83 6.62 1.92; H 3.19 5.12 2.25; N 4.14 3.11 1.48; H 3.25 3.17 1.98; H 4.88 2.72 2.10; N 10.02 1.72 1.61; H 10.54 2.37 2.21; H 9.60 0.99 2.20; N -4.96 9.19 1.45; H -4.69 8.27 1.80; H -4.96 9.89 2.21; N -1.89 8.48 1.95; H -2.14 9.37 2.39; H -2.28 7.73 2.54; N 0.75 9.78 1.51; H 0.09 9.36 2.18; H 1.28 10.53 1.95"}}, {"copies": 16, "per_nm²": 11.1, "each_further_copy_eV": {"rev-vdW-DF2": 0.27, "r²SCAN+rVV10": 0.28, "optB88-vdW": 0.24, "RPBE": 0.98, "range": "0.74 eV, 167% of their mean size (0.04 eV without RPBE)", "signs": "agree"}, "mean_of_all_copies_eV": {"rev-vdW-DF2": -0.48, "r²SCAN+rVV10": -0.49, "optB88-vdW": -0.52, "RPBE": 0.09}, "in_rev-vdW-DF2": {"copies_by_their_bonds": {"N to 1 Si and 1 Ti": 9, "N to 1 Ti": 3, "N to 3 Ti": 1, "N to 1 Si": 1, "H to 1 Ti; N to 3 Ti": 1, "N to 2 Ti": 1}, "bonds_to_the_slab_Å": {"H–Ti": "2.10", "N–Si": "1.84 to 1.89", "N–Ti": "2.06 to 2.35"}, "to_the_nearest_other_copy_Å": "2.61 to 3.08", "mean_bader_charge_e": -0.7, "work_function_eV": 2.77, "moment_of_the_cell_μB": {"clean": 2.07, "with_it": 1.22}, "largest_move_of_a_slab_atom_Å": 0.6, "the_last_copy_is_bonded": "N to 1 Si and 1 Ti", "the_last_copy's_wavenumbers_cm-1": "266 406 438 664 744 816 1486 3270 3412", "structure_Å": "N -0.65 10.07 1.45; H -1.22 10.82 1.84; H -0.09 9.64 2.19; N 6.21 3.65 1.06; H 5.42 3.42 1.71; H 6.97 3.92 1.74; N 10.44 1.72 1.81; H 11.02 2.48 2.18; H 10.20 1.09 2.58; N 3.89 2.35 2.04; H 4.40 1.62 2.56; H 2.95 2.42 2.44; N 8.28 5.08 2.07; H 7.59 5.57 2.65; H 9.18 5.15 2.55; N 2.79 9.03 1.50; H 2.39 9.77 2.10; H 3.20 8.30 2.09; N -2.44 8.10 1.99; H -2.34 8.75 2.77; H -3.35 7.63 2.08; N 3.82 5.42 1.51; H 4.30 6.16 2.04; H 3.63 4.62 2.12; N -4.24 10.67 1.47; H -4.87 10.21 2.15; H -3.38 10.92 1.97; N 0.16 7.46 1.17; H 0.89 7.60 1.89; H -0.71 7.52 1.76; N 5.80 10.70 1.33; H 6.50 11.12 1.95; H 5.10 10.29 1.97; N 0.61 2.16 1.37; H 0.89 3.08 1.83; H -0.07 1.72 2.00; N 0.88 4.82 2.12; H 1.82 5.02 2.44; H 0.25 5.02 2.90; N 6.45 7.86 1.58; H 5.65 7.93 2.22; H 7.32 7.84 2.12; N -1.68 5.40 1.48; H -1.78 6.08 2.25; H -1.96 4.47 1.77; N 7.72 1.58 1.58; H 7.59 2.16 2.42; H 7.88 0.61 1.86"}}, {"copies": 18, "per_nm²": 12.5, "mean_of_all_copies_eV": {"rev-vdW-DF2": -0.4, "r²SCAN+rVV10": -0.42, "optB88-vdW": -0.44, "RPBE": 0.2}, "in_rev-vdW-DF2": {"copies_by_their_bonds": {"N to 1 Si and 1 Ti": 6, "H to 1 Ti; N to 1 Si and 2 Ti": 3, "N to 1 Ti": 3, "N to 2 Ti": 2, "N to 1 Si": 2, "N to 1 Si and 2 Ti": 1, "N to 3 Ti": 1}, "bonds_to_the_slab_Å": {"H–Ti": "2.01 to 2.08", "N–Si": "1.80 to 1.90", "N–Ti": "2.02 to 2.52"}, "to_the_nearest_other_copy_Å": "2.61 to 2.87", "mean_bader_charge_e": -0.72, "work_function_eV": 2.54, "moment_of_the_cell_μB": {"clean": 2.07, "with_it": 1.07}, "largest_move_of_a_slab_atom_Å": 1.16, "the_last_copy_is_bonded": "N to 1 Si", "the_last_copy's_wavenumbers_cm-1": "118 225 328 457 540 740 1501 3401 3512", "structure_Å": "N 1.96 4.66 1.06; H 1.16 4.86 1.71; H 2.21 3.69 1.35; N 6.29 7.66 1.44; H 7.02 7.76 2.14; H 5.37 7.62 1.88; N 6.75 4.62 1.46; H 6.77 5.49 2.00; H 6.62 3.86 2.14; N 4.72 2.85 1.24; H 4.37 3.60 1.85; H 5.27 2.21 1.83; N 3.95 9.49 1.88; H 4.90 9.66 2.25; H 3.67 8.56 2.23; N 0.53 6.93 1.23; H -0.23 7.49 1.69; H 1.21 6.78 1.99; N 1.19 9.54 1.55; H 2.08 9.89 1.93; H 0.58 9.15 2.28; N 2.14 1.40 2.00; H 2.99 1.83 2.35; H 1.46 1.36 2.77; N -0.79 4.51 2.02; H -0.45 3.60 2.34; H -0.80 5.13 2.85; N -3.55 5.95 1.44; H -3.92 6.86 1.70; H -3.12 5.49 2.26; N 7.62 1.66 1.83; H 7.55 0.75 2.29; H 7.66 2.37 2.58; N 12.91 0.01 1.12; H 12.30 0.57 1.74; H 13.36 -0.67 1.76; N 9.53 3.38 0.96; H 8.80 3.84 1.54; H 10.44 3.67 1.41; N -1.69 8.47 1.94; H -2.09 7.72 2.51; H -1.78 9.33 2.50; N 5.51 0.05 0.89; H 4.51 -0.34 0.79; H 5.59 0.14 1.91; N 10.47 1.13 1.87; H 10.74 1.82 2.58; H 10.32 0.20 2.29; N -4.48 9.52 1.63; H -3.97 8.76 2.08; H -4.24 10.39 2.14; N 3.89 5.68 2.50; H 4.77 6.03 2.85; H 3.24 5.48 3.26"}}, {"copies": 20, "per_nm²": 13.9, "mean_of_all_copies_eV": {"rev-vdW-DF2": -0.31, "r²SCAN+rVV10": -0.33, "optB88-vdW": -0.35, "RPBE": 0.31}, "in_rev-vdW-DF2": {"copies_by_their_bonds": {"N to 1 Si and 1 Ti": 5, "N to 1 Si": 4, "N to 1 Si and 2 Ti": 4, "N to 1 Ti": 3, "N to 2 Ti": 1, "N to 3 Ti": 1, "H to 1 Ti (×2); N to 3 Ti": 1, "H to 1 Ti; N to 1 Si and 2 Ti": 1}, "bonds_to_the_slab_Å": {"H–Ti": "1.96 to 2.15", "N–Si": "1.79 to 1.96", "N–Ti": "2.07 to 2.50"}, "to_the_nearest_other_copy_Å": "2.62 to 2.88", "mean_bader_charge_e": -0.73, "work_function_eV": 2.48, "moment_of_the_cell_μB": {"clean": 2.07, "with_it": 0.85}, "largest_move_of_a_slab_atom_Å": 1.38, "the_last_copy_is_bonded": "N to 1 Si and 2 Ti", "the_last_copy's_wavenumbers_cm-1": "325 378 579 643 971 990 1492 2981 3081", "structure_Å": "N 10.39 1.22 2.38; H 10.32 1.86 3.17; H 10.23 0.25 2.69; N -0.89 5.07 2.01; H -0.75 4.24 2.59; H -1.60 5.65 2.48; N 7.66 1.69 1.78; H 7.55 0.76 2.22; H 7.65 2.37 2.55; N 6.93 4.66 1.59; H 6.83 5.55 2.10; H 6.71 3.94 2.27; N 0.44 2.43 1.48; H -0.28 2.00 2.08; H 0.97 3.08 2.06; N 6.32 11.06 1.09; H 5.50 11.49 1.58; H 7.05 11.20 1.80; N 0.24 7.26 0.95; H -0.04 6.53 1.68; H 0.53 8.06 1.55; N 4.83 2.79 1.29; H 4.04 2.45 1.88; H 5.67 2.39 1.76; N 1.81 4.91 1.08; H 1.06 4.88 1.81; H 2.35 4.02 1.14; N -1.89 8.44 1.90; H -1.31 8.02 2.63; H -2.52 9.10 2.35; N 6.22 7.62 1.43; H 6.94 7.65 2.15; H 5.30 7.77 1.85; N 4.28 5.41 1.84; H 4.05 4.66 2.51; H 5.01 5.99 2.26; N 1.09 9.77 1.82; H 2.06 9.91 2.15; H 0.41 9.67 2.58; N 3.95 9.54 1.94; H 4.88 9.77 2.30; H 3.63 8.67 2.38; N 2.55 0.96 2.07; H 3.40 0.43 2.33; H 2.12 1.28 2.94; N -4.60 9.34 1.43; H -4.32 8.44 1.83; H -4.52 10.08 2.14; N 2.54 7.05 2.90; H 1.72 7.63 3.10; H 2.74 6.45 3.70; N -0.94 11.23 0.80; H -1.85 10.64 0.69; H -0.99 11.47 1.80; N 9.23 6.47 0.78; H 8.71 5.84 1.41; H 9.79 7.12 1.39; N 9.55 3.44 1.06; H 8.79 3.89 1.61; H 10.45 3.85 1.42"}}, {"copies": 21, "per_nm²": 14.6, "mean_of_all_copies_eV": {"rev-vdW-DF2": -0.27, "r²SCAN+rVV10": -0.3, "optB88-vdW": -0.31, "RPBE": 0.34}, "in_rev-vdW-DF2": {"copies_by_their_bonds": {"N to 1 Si and 1 Ti": 9, "H to 1 Ti; N to 1 Si and 2 Ti": 3, "N to 1 Ti": 3, "N to 2 Ti": 3, "N to 1 Si": 3}, "bonds_to_the_slab_Å": {"H–Ti": "2.06", "N–Si": "1.79 to 1.86", "N–Ti": "2.04 to 2.36"}, "to_the_nearest_other_copy_Å": "2.59 to 2.74", "mean_bader_charge_e": -0.74, "work_function_eV": 2.36, "moment_of_the_cell_μB": {"clean": 2.07, "with_it": 0.99}, "largest_move_of_a_slab_atom_Å": 1.65, "the_last_copy_is_bonded": "N to 1 Si", "the_last_copy's_wavenumbers_cm-1": "194 265 436 551 700 866 1506 3322 3420", "structure_Å": "N 7.14 5.93 1.40; H 6.35 5.69 2.03; H 7.77 6.54 1.93; N 0.69 2.21 1.40; H -0.10 1.97 2.03; H 1.33 2.82 1.93; N 0.69 9.65 1.40; H -0.10 9.42 2.03; H 1.33 10.26 1.93; N 9.87 5.50 1.44; H 9.47 6.14 2.14; H 10.65 5.00 1.88; N 3.42 1.78 1.44; H 3.03 2.42 2.14; H 4.20 1.28 1.88; N 3.42 9.23 1.44; H 3.03 9.87 2.14; H 4.20 8.72 1.88; N -3.31 8.41 0.91; H -4.38 8.40 0.77; H -3.14 7.81 1.73; N 3.14 4.69 0.91; H 2.07 4.67 0.77; H 3.31 4.09 1.73; N 9.59 0.97 0.91; H 8.52 0.95 0.77; H 9.75 0.37 1.73; N 0.02 4.99 2.06; H -0.26 5.60 2.84; H 0.41 4.15 2.48; N 6.47 1.27 2.06; H 6.19 1.88 2.84; H 6.85 0.42 2.48; N 6.47 8.71 2.06; H 6.19 9.32 2.84; H 6.85 7.87 2.48; N 2.02 7.00 1.85; H 1.38 6.21 2.08; H 2.13 7.63 2.65; N 8.47 3.28 1.85; H 7.83 2.49 2.08; H 8.58 3.91 2.65; N -4.43 10.72 1.85; H -5.06 9.94 2.08; H -4.32 11.35 2.65; N 5.71 3.60 1.24; H 6.47 3.94 1.82; H 5.00 3.24 1.88; N 5.71 11.05 1.24; H 6.47 11.38 1.82; H 5.00 10.68 1.89; N -0.74 7.33 1.24; H 0.02 7.66 1.82; H -1.45 6.96 1.89; N 4.55 6.34 2.66; H 3.98 6.24 3.50; H 5.16 7.16 2.78; N 11.00 2.62 2.66; H 10.42 2.52 3.50; H 11.60 3.44 2.78; N -1.89 10.06 2.66; H -2.47 9.96 3.50; H -1.29 10.88 2.79"}}], "denser_layers": "The search stopped once further copies bound over 3.5 eV more weakly than a lone one on PET-MAD. The last rows may lie past any real saturation.", "lower_structures": ["In rev-vdW-DF2, with 20 in the cell, a start in which two copies came within bonding distance ended 0.93 eV a cell lower, so that layer is at best metastable."], "whether_the_methods_agree_on_further_copies": {"margin_eV": 0.05, "on_each_member's_sign": {"agree": 5, "disagree": 2}, "on_each_pair's_order": {"agree": 21, "disagree": 0}}, "doubts": ["Some of these results are doubtful; see the notes after them."], "notes_on_the_results": {"doubts": ["The layer of 1 has no spin in r²SCAN+rVV10, which would make the slab a stronger magnet. Its energy includes rev-vdW-DF2's change with spin less the clean slab's, of -0.04 eV.", "The layer of 1 had the program's warning on its electronic state: unconfirmed state.", "The layer of 4 has no spin in r²SCAN+rVV10, which would make the slab a stronger magnet. Its energy includes rev-vdW-DF2's change with spin less the clean slab's, of 0.00 eV.", "The layer of 4 had the program's warning on its electronic state: unconfirmed state.", "The layer of 6 has no spin in r²SCAN+rVV10, which would make the slab a stronger magnet. Its energy includes rev-vdW-DF2's change with spin less the clean slab's, of -0.01 eV.", "The layer of 6 had the program's warning on its electronic state: unconfirmed state.", "The layer of 10 has no spin in r²SCAN+rVV10, which would make the slab a stronger magnet. Its energy includes rev-vdW-DF2's change with spin less the clean slab's, of -0.01 eV.", "The layer of 10 had the program's warning on its electronic state: unconfirmed state.", "The layer of 12 has no spin in r²SCAN+rVV10, which would make the slab a stronger magnet. Its energy includes rev-vdW-DF2's change with spin less the clean slab's, of 0.00 eV.", "The layer of 12 had the program's warning on its electronic state: unconfirmed state.", "The layer of 14 has no spin in r²SCAN+rVV10, which would make the slab a stronger magnet. Its energy includes rev-vdW-DF2's change with spin less the clean slab's, of 0.00 eV.", "The layer of 14 had the program's warning on its electronic state: unconfirmed state.", "The layer of 16 has no spin in r²SCAN+rVV10, which would make the slab a stronger magnet. Its energy includes rev-vdW-DF2's change with spin less the clean slab's, of 0.00 eV.", "The layer of 18 has no spin in r²SCAN+rVV10, which would make the slab a stronger magnet. Its energy includes rev-vdW-DF2's change with spin less the clean slab's, of 0.00 eV.", "The layer of 18 had the program's warning on its electronic state: unconfirmed state.", "The layer of 20 has no spin in r²SCAN+rVV10, which would make the slab a stronger magnet. Its energy includes rev-vdW-DF2's change with spin less the clean slab's, of 0.01 eV.", "The layer of 20 had the program's warning on its electronic state: unconfirmed state.", "The layer of 21 has no spin in r²SCAN+rVV10, which would make the slab a stronger magnet. Its energy includes rev-vdW-DF2's change with spin less the clean slab's, of 0.01 eV.", "With 18, 20, 21 in the cell, atoms of the slab move by up to 1.6 Å, which the listed structures don't show. So those energies include a lifting of atoms or a rebuilding of the face, which wasn't searched for itself. They can lie several eV a cell above the lowest, so no further copy's energy is listed between such a row and the next."]}, "run_times": ["a search for a fragment's layers with the learned potential PET-MAD (156 atoms): 8,314 s on 16 vCPUs (Intel Xeon).", "anneals by molecular dynamics, and relaxations with a learned potential, and not DFT, 10 runs (93 to 153 atoms): 86 to 141 s each on one shared H100.", "relaxations with a learned potential, and not DFT, 10 runs (93 to 153 atoms): 1 to 7 s each on one shared H100.", "rev-vdW-DF2 relaxation of a slab in our DFT code, 40 runs (90 to 153 atoms): 298 to 3,861 s each on 16 vCPUs (AMD EPYC, Intel Xeon).", "rev-vdW-DF2 single point on a slab in our DFT code, with a search for lower electronic states, 14 runs (90 to 153 atoms): 38 to 9,352 s each on 16 vCPUs (AMD EPYC, Intel Xeon).", "r²SCAN+rVV10 single point on a slab in our DFT code, with a search for lower electronic states, 11 runs (90 to 153 atoms): 177 to 718 s each on 16 vCPUs (AMD EPYC, Intel Xeon).", "optB88-vdW single point on a slab in our DFT code, with a search for lower electronic states, 2 runs (90 to 93 atoms): 881 to 889 s each on 16 vCPUs (AMD EPYC, Intel Xeon).", "RPBE single point on a slab in our DFT code, with a search for lower electronic states, 2 runs (90 to 93 atoms): 1,175 to 1,675 s each on 16 vCPUs (AMD EPYC, Intel Xeon).", "rev-vdW-DF2 force constants of an adsorbate by finite differences in our DFT code, 10 runs (93 to 153 atoms): 636 to 2,993 s each on 16 vCPUs (AMD EPYC, Intel Xeon).", "rev-vdW-DF2 single point on a slab in our DFT code, with a search for lower electronic states, 9 runs (102 to 153 atoms): 647 to 6,875 s each on 32 vCPUs (AMD EPYC, Intel Xeon).", "optB88-vdW single point on a slab in our DFT code, with a search for lower electronic states, 9 runs (102 to 153 atoms): 353 to 4,033 s each on 32 vCPUs (AMD EPYC, Intel Xeon).", "RPBE single point on a slab in our DFT code, with a search for lower electronic states, 9 runs (102 to 153 atoms): 522 to 2,343 s each on 32 vCPUs (AMD EPYC, Intel Xeon)."]}